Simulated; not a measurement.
{"formula": "Fe4N", "space_group": "Pm-3m", "property": "relaxed structure and ground state", "method": {"name": "AM05", "program": "VASP 6.6.1", "in_general": "The crystal is relaxed with density functional theory in VASP, a plane-wave PAW code, using AM05, a GGA functional, with spin. DFT starts from a learned potential's guess (PET-MAD or PET-OMat) where that lies near the starting structure, and from the starting structure too where the guess goes far. A few collinear magnetic orders are tried wherever a moment survives, and the relaxation keeps the starting symmetry unless such an order lowers it. All this is at 0 K, for perfectly ordered crystals, without zero-point energy, spin–orbit coupling, a Hubbard U or long-range dispersion forces. VASP gives the energies, forces and stresses, and our own optimiser moves the atoms and the cell, with the stress corrected for the finite cutoff.", "caveats": ["H₂ and N₂ may have been run in smaller boxes in this functional, which moves their energies by about 4 and 3 meV per atom.", "This is the accepted structure, with N in an octahedron of Fe. It has also been described in P-43m."]}, "values": {"volume_Å3_per_atom": 9.94, "density_g_per_cm3": 7.93, "formation_energy_eV_per_atom": -0.042, "band_gap_eV": 0.0, "magnetic_order": "ferromagnetic", "net_spin_moment_μB_per_formula_unit": 7.24, "largest_atomic_spin_moment_μB": 2.98}, "structure": {"cell": {"a": 3.677}, "sites": [["Fe", "1a", 0, 0, 0], ["Fe", "3c", 0, 0.5, 0.5], ["N", "1b", 0.5, 0.5, 0.5]], "relaxed_in": "AM05", "starting_structure": "a calculated one from the Alexandria database", "before_relaxation": {"space_group": "Pm-3m", "cell": {"a": 3.793}, "sites": [["Fe", "1a", 0, 0, 0], ["Fe", "3c", 0, 0.5, 0.5], ["N", "1b", 0.5, 0.5, 0.5]]}}, "notes_on_the_results": {"notes": ["Relaxed Fe₄N: space group Pm-3m, 5 atoms in the primitive cell, 9.94 Å³ per atom, 7.93 g/cm³", "Neighbours: Fe1 has 12 Fe at 2.60 Å [cuboctahedron]. Fe2 has 2 N at 1.84 Å (180° apart) and 12 Fe at 2.60 Å. N has 6 Fe at 1.84 Å [NFe₆ octahedron].", "Formation energy: −0.042 eV per atom, from hcp Fe (space group P6_3/mmc, antiferromagnetic in AM05, unlike the real metal; AM05 puts this form 46 meV per atom lower than bcc Fe) and N₂ molecules.", "Magnetism: ferromagnetic, with a net moment of 7.24 μB per formula unit (μ₀M = 1.696 T). The pairs that N bridges at over 140° are Fe–N–Fe at 3.68 Å (180°). The moments within atomic spheres, whose radii are about 0.4 of each atom's shortest bond and so grow with it, are Fe1 2.98, Fe2 1.34 μB.", "This is the lowest state found from 16 collinear starts. On the structure relaxed from parallel spins, rougher runs with fewer k-points give the states these energies in meV per Fe, by the share of pairs that are opposed: parallel, 0; 1/3 of Fe1–Fe2 at 2.61 Å, 1/3 of Fe1–Fe1 at 3.69 Å and 1/3 of bridged Fe2–Fe2 at 3.69 Å, +16.1; none of Fe1–Fe2 at 2.61 Å, 1/3 of Fe1–Fe1 at 3.69 Å and all of bridged Fe2–Fe2 at 3.69 Å (1.6 to 3.0 μB on only half of the Fe), +22. With each relaxed and with the full k-points, the best other state of short period lies 12.8 meV per Fe higher. An order that turns over less often, as with two layers up and two down, or unevenly, as with one spin in four, lies closer to parallel spins, at +5.4 meV per Fe with the full k-points, but isn't counted as the best other state. The list leaves out further states, from +32 up.", "Band gap (AM05): none, so it is a metal. The density of states at the Fermi level, averaged over about 0.1 eV, is 1.11 per eV per atom. Its spin polarisation is 35%, in favour of the minority spin."]}, "run_times": {"this_calculation": ["The learned potential PET-OMat, first guess at the structure, which DFT may not use (5 atoms): 9 s on 4 vCPUs (AMD EPYC).", "VASP, AM05 single point, 22 runs: from 19 s (5 atoms, 5×5×5 k-mesh, spin-polarised, light settings) to 25 min (10 atoms, 216 k-points, spin-polarised, light settings) on 16 vCPUs, summing to 69 min.", "VASP, AM05 single point (20 atoms, 108 k-points, spin-polarised, light settings): 3.6 min on 32 vCPUs (AMD EPYC).", "The learned potential PET-OMat, finite-difference Hessian to precondition DFT's relaxation, 4 runs: from 7 s to 11 s (both of those: 5 atoms) on 4 vCPUs (AMD EPYC), summing to 37 s.", "VASP, AM05 relaxation, 4 runs (spin-polarised): from 1.9 min (5 atoms, 1,024 k-points, 3 steps) to 11 min (10 atoms, 192 k-points, 6 steps) on 16 vCPUs (AMD EPYC), summing to 26 min.", "VASP, AM05 single point with band energies (5 atoms, 1,024 k-points, bands at 91 k-points, spin-polarised): 77 s on 16 vCPUs (AMD EPYC).", "Together these used 28 vCPU-hours."]}}